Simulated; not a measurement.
{"material": "amorphous Al₅₅Si₄₅ oxynitride with 29% N", "nominal_atomic_percent": {"Al": 21.94, "N": 17.43, "O": 42.67, "Si": 17.95}, "how_its_cells_were_made": "The learned potential PET-MAD-S 1.6 cooled 6 melts of about 99 atoms (starting temperature 3600 to 4200 K) at 80 to 92 K/ps, with its pressure corrected to DFT's, to 45% of their starting temperature, and then to 300 K in a few ps. VASP, in r²SCAN+rVV10 without spin, then relaxed each glass's atoms and volume at 0 K. Springs kept the hot anions from pairing. So fast a quench leaves more disorder than a real glass has, and the composition may really crystallise or unmix.", "cell": "Number 2 of 6. One cell's values scatter about the glass's.", "atoms_in_the_cell": {"Al": 22, "N": 18, "O": 42, "Si": 18}, "structure": {"method": "A learned potential's quench, last relaxed in r²SCAN+rVV10 by our DFT code.", "cubic_cell_side_angstrom": 10.481, "positions_angstrom": {"Al": [[2.29, 7.62, 1.69], [8.56, 4.44, 0.54], [9.78, 5.39, 3.49], [5.02, 2.69, 8.35], [2.06, 8.56, 4.59], [3.15, 4.57, 8.29], [5.5, 10.34, 7.93], [9.96, 8.63, 3.49], [8.24, 10.13, 6.02], [4.67, 7.55, 3.86], [5.77, 5.76, 10.25], [1.82, 1.62, 2.42], [3.71, 3.53, 0.81], [7.47, 6.62, 4.41], [5.66, 2.06, 2.57], [8.77, 6.97, 8.71], [7.93, 3.66, 5.29], [6.94, 9.76, 3.23], [4.1, 7.59, 9.11], [4.68, 4.35, 5.54], [8.69, 1.11, 3.67], [8.19, 7.41, 1.58]], "N": [[2.22, 3.5, 2.09], [7.14, 0.96, 2.45], [7.28, 5.7, 1.03], [4.52, 5.79, 8.75], [4.83, 1.48, 4.18], [0.44, 9.54, 10.01], [5.92, 6.32, 3.46], [4.9, 8.64, 7.82], [8.59, 9.78, 4.21], [2.59, 7.75, 10.23], [9.19, 4.89, 9.22], [8.99, 7.05, 3.28], [0.69, 4.44, 4.32], [9.86, 10.47, 6.87], [6.52, 3.95, 8.52], [4.55, 2.02, 1.17], [7.01, 6.75, 8.18], [1.75, 5.94, 2.29]], "O": [[4.01, 3.63, 7.04], [3.56, 4.51, 4.27], [5.4, 7.5, 10.44], [3.2, 7.28, 4.67], [8.22, 4.98, 4.27], [3.65, 3.34, 9.49], [7.1, 9.66, 7.35], [5.05, 9.92, 0.7], [5.32, 1.07, 9.25], [1.42, 8.59, 7.75], [4.03, 7.9, 2.14], [1.29, 8.56, 2.93], [0.19, 6.87, 9.33], [2.97, 9.97, 5.09], [3.02, 0.31, 2.62], [8.49, 4.36, 6.74], [8.89, 2.24, 8.14], [6.91, 7.82, 5.63], [9.92, 4.64, 1.73], [9.37, 7.89, 7.33], [8.47, 0.25, 0.02], [1.51, 5.03, 7.9], [8.03, 2.81, 0.47], [5.23, 9.39, 3.83], [9.17, 2.56, 4.62], [6.32, 3.65, 2.79], [9.37, 8.97, 1.75], [4.81, 4.97, 1.12], [1.23, 4.59, 10.31], [5.6, 5.64, 6.22], [9.57, 1.45, 2.2], [1.11, 1.74, 4.02], [7.31, 1.08, 5.45], [5.22, 1.34, 6.95], [2.97, 0.29, 9.86], [8.56, 7.99, 10.23], [1.18, 1.4, 0.83], [6.75, 8.49, 1.94], [0.88, 1.41, 8.7], [6.18, 3.29, 5.46], [0.46, 2.55, 6.47], [0.43, 8.5, 5.28]], "Si": [[0.35, 2.85, 4.88], [1.36, 0.57, 10.0], [0.06, 8.9, 6.85], [5.26, 8.46, 1.22], [3.91, 0.09, 3.95], [8.26, 3.75, 8.2], [5.82, 1.69, 5.48], [6.09, 5.14, 2.28], [1.09, 4.64, 1.42], [1.26, 8.2, 9.34], [10.25, 1.5, 7.53], [2.19, 4.71, 3.49], [5.95, 5.47, 7.78], [0.43, 5.24, 9.06], [8.3, 1.4, 1.2], [9.37, 9.4, 0.2], [6.43, 8.08, 7.2], [4.36, 0.77, 0.12]]}}, "density": {"method": "The volume that VASP's r²SCAN+rVV10 gave after the learned potential's quench.", "known_error": "It was 4% from the measured density (root mean square) in 45 oxide glasses and dense films.", "g_per_cm3": 2.92}, "thermal_conductivity": {"method": "Calculated by the harmonic theory of Allen and Feldman, in r²SCAN+rVV10 without spin, by our plane-wave PAW DFT code. That relaxed the cell's atoms again at its volume, to 0.003 eV/Å, and found its force constants by perturbation theory, at 500 eV and Γ. They were interpolated to 4×4×4 wavevectors, with the long-ranged forces of the Born charges. A mode's diffusivity sums its couplings to the others by the heat flux, and we gave that sum's delta function a Gaussian's standard deviation of 1.6 meV, which is four spacings of the lower half of the modes. The modes have Bose–Einstein statistics, and the structure is frozen at every temperature. Anharmonicity, the long free paths of sound waves, any electrons' heat and a film's interfaces are left out.", "known_error": "It usually reads low, and it failed its check on films. For about 55 bulk oxide glasses at room temperature, it gave a median 0.8 of the measured value, and 0.65 to 1.1 for eight in ten. About a quarter of those were measured as diffusivities, which we multiplied by our own heat capacities. For 19 oxide and nitride films the median was 0.8 too, but that range was 0.5 to 1.6, and it predicted the changes between one laboratory's films no better than assuming none. In–Zn and In–Ga–Zn oxides read 0.45 to 0.75, and no oxide of Hf or Zr could be checked. Other temperatures are nearly unchecked, and the cold values can be much lower still, as Si₃N₄'s was at 100 K.", "at_300_k_w_per_m_k": 1.25, "along_x_y_and_z_at_300_k_w_per_m_k": [1.21, 1.31, 1.22], "by_temperature_w_per_m_k": {"100 K": 0.494, "150 K": 0.77, "200 K": 0.977, "250 K": 1.13, "300 K": 1.25, "400 K": 1.4, "500 K": 1.49, "600 K": 1.54}}, "dielectric_response": {"method": "Perturbation theory in r²SCAN+rVV10 by our DFT code, on a shifted 2×2×2 mesh, with the ions' part from the harmonic modes at Γ. One soft mode can dominate that part in a cell.", "known_error": "These weren't themselves checked against measurements. In 356 oxide cells both constants were a median 2% above those of a method in VASP, whose static constant erred by about 25% against measured oxides. That one was 1.6 to 1.8 times too high for five of nine films with much La or Zr, and only 0.4 to 0.6 of the four highest measured constants, those of Nb₂O₅, SrTa₂O₆, LaLuO₃ and a bismuth borate.", "electronic_dielectric_constant": 3.04, "static_dielectric_constant": 7.1, "mean_born_charges_e": {"Al": 2.73, "N": -2.15, "O": -1.86, "Si": 3.16}}, "run_times": ["r²SCAN+rVV10 relaxation, perturbation theory with a field and Allen–Feldman sums in our DFT code (100 atoms): 453 s on 16 vCPUs (AMD EPYC)."]}